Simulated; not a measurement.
{"formula": "Y2CoC", "space_group": "Immm", "property": "relaxed structure and formation energy", "method": {"name": "r²SCAN+rVV10", "program": "dft", "known_error": "On layered crystals in our tests, it missed measured formation enthalpies by 0.08 eV per atom and volumes by 1.9% on average. Its competing phases and elements may have used one too. Put on one zero, their energies agreed within 0.13 meV per atom in nine of ten, but about one magnetic run in fifty ended in another state."}, "notes": ["A learned potential took the relaxation's first steps, and DFT finished it. No distortion of lower symmetry was looked for, except any that an order of spins or orbitals brings, so the crystal may be unstable against one.", "The hull is built from a list of measured and predicted phases of these elements, in the same method. Most of those were relaxed by a learned potential and then loosely by DFT, which in a few left the potential's cell as it was.", "In our tests the cohesive energies of 22 transition metals missed by 0.4 eV per atom on average, and a compound carries its elements' errors in proportion.", "The states at the Fermi level are averaged over about 0.1 eV.", "Our list of phases has no other structure of this formula, so none was compared.", "r²SCAN puts the magnetic metals Cr, Fe and Co too low in energy beside many of their compounds, so one that has been made can seem unstable, most of all where that element is among its competing phases. In our tests, the formation energies of CoSb, Co₂P, Zr₂Co, HfCo₂, FeGe, FeSi and Cr₃Si lay about 0.1 to 0.2 eV per atom above measured ones, but those of Pt's alloys with Cr or Fe (CrPt₃, FePt, FePt₃ and Fe₃Pt) lay about as far below.", "A non-collinear magnetic order, of which none was calculated, may be lower.", "r²SCAN+rVV10 can give a metal moments that are too large, or that the real one lacks, and can choose the wrong order."], "structure": {"cell": {"a": 3.523, "b": 3.643, "c": 12.623}, "sites": [["Y", "4i", 0, 0, 0.3661], ["Co", "2a", 0, 0, 0], ["C", "2d", 0.5, 0, 0.5]], "relaxed_in": "r²SCAN+rVV10", "before_relaxation": {"source": "a calculated one from the Alexandria database", "space_group": "Immm", "cell": {"a": 3.568, "b": 3.631, "c": 12.867}, "sites": [["Y", "4i", 0, 0, 0.3704], ["Co", "2a", 0, 0, 0], ["C", "2d", 0.5, 0, 0.5]]}}, "values": {"formation_energy_eV_per_atom": -0.295, "energy_above_hull_meV_per_atom": 48, "cohesive_energy_eV_per_atom": 5.64, "band_gap_eV": 0.0, "states_at_fermi_level_per_eV_per_atom": 0.58, "unenhanced_sommerfeld_coefficient_mJ_per_K2_per_mol_of_atoms": 1.37, "density_g_per_cm3": 5.1, "volume_Å3_per_atom": 20.25, "magnetic_order": "antiferromagnetic", "kind_of_order_is_decided_in_this_method": true, "net_moment_μB_per_formula_unit": 0.0, "dimensions_of_bonding": 2, "is_polar": false, "nearest_neighbours_Å": {"Co–C": 1.82, "Y–C": 2.44}, "neighbours": {"Y": "2 C at 2.44 Å (92° apart), 4 Co at 3.05 Å and 5 Y (1 at 3.38, 2 at 3.52 and 2 at 3.64 Å)", "Co": "2 C at 1.82 Å (180° apart) and 8 Y at 3.05 Å", "C": "2 Co at 1.82 Å (180° apart) and 4 Y at 2.44 Å [CCo₂Y₄ octahedron]"}, "shortest_distances_of_other_pairs_Å": {"Co–Co": 3.52}, "lowest_mixture_of_other_formulas": [{"formula": "Y2C", "space_group": "R-3m", "share_of_atoms": 0.545, "formation_energy_eV_per_atom": -0.428, "structure_is_from": "the Materials Project"}, {"formula": "Y3Co8", "space_group": "Im-3m", "share_of_atoms": 0.25, "formation_energy_eV_per_atom": -0.135, "structure_is_by_analogy": true}, {"formula": "YCoC", "space_group": "P4_2/mmc", "share_of_atoms": 0.204, "formation_energy_eV_per_atom": -0.374, "structure_is_from": "the Materials Project"}], "energy_above_that_mixture_meV_per_atom": 48}, "notes_on_the_results": {"notes": ["The strongest bonds, judged by their lengths, form layers, and the shortest contact between those is Y–Y at 3.87 Å.", "The formation energy is relative to hcp Y (ferromagnetic in r²SCAN+rVV10, unlike the real metal; the moments lower that metal by about 40 meV per Y atom), ferromagnetic fcc Co (lower in r²SCAN+rVV10 than its usual form) and graphite.", "The relaxed crystal is itself among the listed phases, one from Alexandria."]}, "run_times": {"relaxation_and_ground_state": ["The learned potential PET-OMat, first guess at the structure, which DFT may not use (4 atoms): 12 s on 4 vCPUs (AMD EPYC).", "r²SCAN+rVV10 single point, 5 runs: from 8 s (4 atoms, 147 k-points, spin-polarised) to 41 s (8 atoms, 256 k-points, spin-polarised, light settings) on 4 vCPUs (AMD EPYC), summing to 95 s.", "r²SCAN+rVV10 single point, 3 runs (8 atoms, spin-polarised): from 10 s (256 k-points, light settings) to 15 s (288 k-points, light settings) on 16 vCPUs (AMD EPYC), summing to 39 s.", "r²SCAN+rVV10 relaxation, 5 runs (spin-polarised): from 11 s (4 atoms, 480 k-points, 5 steps) to 34 s (4 atoms, 2,688 k-points, 5 steps) on 16 vCPUs (AMD EPYC), summing to 1.8 min.", "r²SCAN+rVV10 single point (8 atoms, 288 k-points, spin-polarised, light settings): 16 s on 16 vCPUs (AMD EPYC).", "r²SCAN+rVV10 single point with band energies (8 atoms, 540 k-points, bands at 267 k-points, spin-polarised): 19 s on 16 vCPUs (AMD EPYC).", "Together these used 55 vCPU-minutes."]}}